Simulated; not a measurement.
{"formula": "Sr2La6Cu3IrO16", "space_group": "C2/m", "property": "effective masses", "method": {"name": "r²SCAN without spin–orbit coupling or phonons, as the bare bands' conductivity masses, averaged over each edge's carriers at 300 K", "program": "The DFT code and BoltzTraP2 26.3.1"}, "notes": ["A carrier's mass is the harmonic mean over directions.", "The distance to the next band is the least at one k-point, among the states within 0.1 eV of the edge.", "A density-of-states mass is that of one band with both spins which would hold as many carriers.", "Spin–orbit coupling on its heavy atoms can change the masses markedly.", "The moments are held in their order, which a real crystal may have lost at 300 K. Another order, even of nearly the same energy, can halve or double a heavy mass.", "Values are capped at 50 mₑ. A heavier mass is only rough, and the interpolation's noise can make it far too light.", "Coordinates of k are in the reciprocal axes of the conventional cell.", "The remaining notes are on the crystal's structure and ground state.", "r²SCAN binds monovalent Cu in oxides too weakly against divalent Cu and the metal, by about 0.1 eV for each Cu atom in our test against measurement. So it makes Cu₂O unstable against CuO and Cu, though the real one is stable.", "The magnetic orders were compared without spin–orbit coupling, which is strong on Ir, and can change which is lowest.", "r²SCAN can choose the wrong magnetic order, or give one to a crystal that really has none."], "caution": "Some of these results are doubtful; see the notes after them.", "values": {"electron_mass_mₑ": 3.9, "electron_masses_by_direction_mₑ": {"along b": 1.5, "at 5° from a": 10, "at 5° from the normal to the ab plane": "over 50"}, "electron_density_of_states_mass_mₑ": 3.2, "effective_density_of_conduction_states_at_300_K_per_cm3": 1.5e+20, "conduction_bottom_at": "zone-boundary point k = (1, 0, −0.5)", "distance_to_the_next_conduction_band_of_its_spin_eV": 0.33, "distance_to_the_conduction_bottom_of_the_other_spin_eV": 0.58, "hole_mass_mₑ": 13, "hole_masses_by_direction_mₑ": {"along b": 5.5, "at 12° from c": 27, "at 12° from the normal to the bc plane": "over 50"}, "hole_density_of_states_mass_mₑ": 7.4, "effective_density_of_valence_states_at_300_K_per_cm3": 5.1e+20, "valence_top_at": "zone-boundary point k = (1, 0, 0)", "distance_to_the_next_valence_band_of_its_spin_eV": 0.09, "distance_to_the_valence_top_of_the_other_spin_eV": 0.03}, "structure": {"cell": {"a": 17.09, "b": 5.362, "c": 10.956, "beta": 129.96}, "sites": [["Sr", "4i", 0.3634, 0, 0.3781], ["La", "4i", 0.1394, 0, 0.3833], ["La", "4i", 0.142, 0, 0.909], ["La", "4i", 0.3562, 0, 0.8519], ["Cu", "2a", 0, 0, 0], ["Cu", "4i", 0.5011, 0, 0.7539], ["Ir", "2c", 0, 0, 0.5], ["O", "4i", 0.1584, 0, 0.6254], ["O", "4i", 0.1814, 0, 0.1741], ["O", "4i", 0.3085, 0, 0.0138], ["O", "4i", 0.316, 0, 0.5718], ["O", "8j", 0.0049, 0.2525, 0.1276], ["O", "8j", 0.0223, 0.2496, 0.6517]], "relaxed_in": "r²SCAN", "starting_structure": "a calculated one from the Materials Project"}, "ground_state": {"method": "r²SCAN", "program": "dft", "energy_above_hull_meV_per_atom": 38, "magnetic_order": "ferrimagnetic", "kind_of_order_is_decided_in_this_method": false}, "notes_on_the_results": {"notes": ["Electrons, whose edge lies at the zone-boundary point k = (1, 0, −0.5): 1.53 mₑ along b, 10.2 at 5° from a and 97 at 5° from the normal to the ab plane, with a harmonic mean of 3.94. Their density-of-states mass, that of one band with both spins which would hold as many carriers as all their valleys do, is 3.23 mₑ. At the edge's own wavevector, the next band of its spin lies 0.40 eV higher. Among the states within 0.1 eV of the edge, that vertical distance falls to about 0.33 eV. The other spin's edge lies about 0.58 eV higher.", "Holes, whose edge lies at the zone-boundary point k = (1, 0, 0): 5.49 mₑ along b, 26.6 at 12° from c and 100 at 12° from the normal to the bc plane, with a harmonic mean of 13.1. Their density-of-states mass, that of one band with both spins which would hold as many carriers as all their valleys do, is 7.45 mₑ. At the edge's own wavevector, the next band of its spin lies 0.20 eV lower. Among the states within 0.1 eV of the edge, that vertical distance falls to about 0.09 eV. The other spin's edge lies about 0.03 eV lower.", "The gap of these bands, 0.35 eV, is well under HSE06's, 1.61, but HSE06 can overstate the gaps of such compounds, so either may be the nearer.", "The real crystal may be a metal, without these band edges.", "The remaining notes are on the crystal's structure and ground state.", "The magnetic order is undecided, since the lowest states are too close to rank with confidence.", "Without a U, the gap in r²SCAN of a compound with moments on an open d shell can be several times too narrow."], "on_the_method": {"known_error": "We have no test on magnets or on bands as narrow as its electrons' and holes', whose masses depend strongly on the functional, and whose real carriers often hop as small polarons."}}, "run_times": {"this_property": ["r²SCAN single point with band energies, 5 runs (28 atoms, 120 k-points, spin-polarised): from 55 s (bands at 43 k-points) to 2.5 min (bands at 320 k-points) on 16 vCPUs (AMD EPYC), summing to 9.0 min.", "BoltzTraP2, band interpolation and Boltzmann transport (28 atoms, 10 bands, 535 irreducible k-points): 7 s on 4 vCPUs (AMD EPYC).", "Together these used 2.4 vCPU-hours."]}}